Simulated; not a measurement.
{"formula": "ScWMo4", "space_group": "C2/m", "property": "relaxed structure and formation energy", "method": {"name": "r²SCAN", "program": "dft", "known_error": "On alloys and other crystals with few anions or none in our tests, it missed measured formation enthalpies by 0.05 eV per atom and volumes by 1.5% on average. Its competing phases and elements may have used any of our builds. Put on one zero, their energies agreed within 0.13 meV per atom in nine of ten, but about one magnetic run in fifty ended in another state."}, "notes": ["A learned potential took the relaxation's first steps, and DFT finished it. No distortion of lower symmetry was looked for, except any that an order of spins or orbitals brings, so the crystal may be unstable against one.", "The values with spin–orbit coupling rest on a further run, with no atom moved. All the others leave it out.", "The hull is built from a list of measured and predicted phases of these elements, in the same method. Most of those were relaxed by a learned potential and then loosely by DFT, which in a few left the potential's cell as it was.", "In our tests the cohesive energies of 22 transition metals missed by 0.4 eV per atom on average, and a compound carries its elements' errors in proportion.", "The states at the Fermi level are averaged over about 0.1 eV.", "A label such as Mo1 counts that element's sites, in the structure's order.", "Our list of phases has no other structure of this formula, so none was compared."], "structure": {"cell": {"a": 10.172, "b": 3.172, "c": 6.377, "beta": 108.41}, "sites": [["Sc", "2a", 0, 0, 0], ["W", "2c", 0, 0, 0.5], ["Mo", "4i", 0.3268, 0, 0.1698], ["Mo", "4i", 0.3266, 0, 0.656]], "relaxed_in": "r²SCAN", "before_relaxation": {"source": "a calculated one from the Alexandria database", "space_group": "C2/m", "cell": {"a": 10.201, "b": 3.184, "c": 6.401, "beta": 108.48}, "sites": [["Sc", "2a", 0, 0, 0], ["W", "2c", 0, 0, 0.5], ["Mo", "4i", 0.3274, 0, 0.1698], ["Mo", "4i", 0.3273, 0, 0.657]]}}, "values": {"formation_energy_eV_per_atom": 0.038, "energy_above_hull_meV_per_atom": 41, "cohesive_energy_eV_per_atom": 5.71, "band_gap_eV": 0.0, "states_at_fermi_level_per_eV_per_atom": 0.63, "unenhanced_sommerfeld_coefficient_mJ_per_K2_per_mol_of_atoms": 1.48, "density_g_per_cm3": 10.42, "volume_Å3_per_atom": 16.27, "magnetic_order": "none", "formation_energy_with_spin_orbit_eV_per_atom": 0.043, "band_gap_with_spin_orbit_eV": 0.0, "states_at_fermi_level_with_spin_orbit_per_eV_per_atom": 0.63, "dimensions_of_bonding": 3, "is_polar": false, "nearest_neighbours_Å": {"Mo–Mo": 2.64, "W–Mo": 2.78, "Sc–Mo": 2.83}, "neighbours": {"Sc": "10 Mo (8 at 2.83 and 2 at 3.15 Å), 2 Sc at 3.17 Å and 2 W at 3.19 Å", "W": "10 Mo (8 at 2.78 and 2 at 3.15 Å), 2 W at 3.17 Å and 2 Sc at 3.19 Å", "Mo1": "9 Mo (4 at 2.70 to 2.74 and 5 at 3.10 to 3.34 Å), 2 W at 2.78 Å and 3 Sc (2 at 2.83 and 1 at 3.15 Å)", "Mo2": "9 Mo (4 at 2.64 to 2.70 and 5 at 3.10 to 3.34 Å), 3 W (2 at 2.78 and 1 at 3.15 Å) and 2 Sc at 2.83 Å"}, "lowest_mixture_of_other_formulas": [{"formula": "Mo", "share_of_atoms": 0.5}, {"formula": "WMo", "space_group": "Pm-3m", "share_of_atoms": 0.333, "formation_energy_eV_per_atom": -0.008, "structure_is_from": "OQMD"}, {"formula": "Sc", "share_of_atoms": 0.167}], "energy_above_that_mixture_meV_per_atom": 41}, "notes_on_the_results": {"notes": ["The formation energy is relative to hcp Sc (ferromagnetic in r²SCAN, unlike the real metal; the moments lower that metal by about 40 meV per Sc atom), bcc W and bcc Mo.", "No lower state came from starting with parallel spins."]}, "run_times": {"relaxation_and_ground_state": ["The learned potential PET-MAD, first guess at the structure, which DFT may not use (6 atoms): 10 s on 4 vCPUs (AMD EPYC).", "r²SCAN single point, 5 runs (6 atoms): from 7 s (392 k-points, light settings) to 25 s (972 k-points) on 4 vCPUs (Intel Xeon), summing to 85 s.", "r²SCAN relaxation, 2 runs (6 atoms): 12 s (432 k-points, 6 steps) and 31 s (972 k-points, 5 steps) on 16 vCPUs (Intel Xeon).", "r²SCAN single point with band energies (6 atoms, 480 k-points, bands at 614 k-points): 20 s on 16 vCPUs (Intel Xeon).", "r²SCAN single point with density of states (6 atoms, 225 k-points, 1,800-point k-mesh for the density of states): 25 s on 16 vCPUs (Intel Xeon).", "r²SCAN+SOC single point with density of states (6 atoms, 225 k-points, 1,800-point k-mesh for the density of states): 17 s on 16 vCPUs (AMD EPYC).", "Together these used 34 vCPU-minutes."]}}